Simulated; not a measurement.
{"formula": "SrCaTi2O6", "space_group": "Cmcm", "property": "lattice thermal conductivity", "of": {"temperature_K": 300}, "method": {"name": "harmonic phonons by finite displacements in r²SCAN", "program": "Our DFT code for the forces and phonopy 4.13 for the interpolation, with our own scripts for the force constants and sums", "known_error": "In our tests of r²SCAN, 11 of 136 crystals with a measured structure had an imaginary mode, and in 7 crystals whose lowest mode was at 20i to 73i cm⁻¹, VASP's lay within 9 cm⁻¹ of it."}, "notes": ["The remaining notes are on the crystal's structure and ground state.", "The gap in r²SCAN is typically 20 to 30% too narrow, by our tests."], "caution": "Some of these results are doubtful; see the notes after them.", "values": {"conductivity_W_per_m_K": null}, "structure": {"cell": {"a": 7.717, "b": 7.737, "c": 7.742}, "sites": [["Sr", "4c", 0, 0.0093, 0.25], ["Ca", "4c", 0, 0.5115, 0.25], ["Ti", "8d", 0.25, 0.25, 0], ["O", "8e", 0.2229, 0, 0], ["O", "8f", 0, 0.2815, 0.0389], ["O", "8g", 0.2105, 0.7424, 0.25]], "relaxed_in": "r²SCAN", "starting_structure": "a calculated one from the Materials Project"}, "ground_state": {"method": "r²SCAN", "program": "our DFT code", "energy_above_hull_meV_per_atom": 15, "magnetic_order": "none"}, "notes_on_the_results": {"notes": ["No conductivity was calculated, since the Boltzmann equation needs every phonon to be real.", "There are imaginary modes at 3 of the 6 wavevectors that were calculated. The lowest calculated mode is 112i cm⁻¹ at Γ. It has 52% of its kinetic energy on O and 41% on Ti, and moves the atoms mostly along a. O moves furthest. So the crystal would distort at 0 K, unless zero-point motion prevents it. Heat can make such a structure stable, which harmonic phonons can't show."]}, "run_times": {"this_property": ["Our DFT code, r²SCAN single point (20 atoms, 128 k-points): 23 s on 4 vCPUs (Intel Xeon).", "Our DFT code, r²SCAN single point, 82 runs: from 10 s (20 atoms, 128 k-points) to 77 s (40 atoms, 64 k-points) on 16 vCPUs, summing to 54 min.", "Our DFT code, r²SCAN DFPT permittivity and Born charges with their ground state (20 atoms, 72 k-points, further k-points of its own for the field's response): 29 s on 16 vCPUs (Intel Xeon).", "phonopy, phonon spectrum and thermal properties from given force constants (20 atoms): 5 s on 4 vCPUs (AMD EPYC).", "phonopy, phonon density of states from given force constants (20 atoms): 3 s on 4 vCPUs (AMD EPYC).", "Together these used 15 vCPU-hours."]}}